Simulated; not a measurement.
{"formula": "Tl3Ni2PaO6", "space_group": "C2/m", "property": "Bader charges", "method": {"name": "r²SCAN+U (U = 2.4 eV on Ni), with Bader's analysis of the density", "program": "our DFT code", "known_error": "In our tests on over 100 crystals, our DFT code's and VASP's mean charges of an element differed by 0.01 e in the median, and by about 0.3 e at most, in perchlorates, where our DFT code's match a calculation with all the electrons."}, "notes": ["A Bader charge is not an oxidation state: in a salt it's usually smaller, and in an alloy it also counts how the atoms share the space.", "Our own script averages the atoms' charges, and gives any maximum of the density on a bond between two like atoms of a non-metal or metalloid to those atoms.", "The values leave out spin–orbit coupling.", "The remaining notes are on the crystal's structure and ground state.", "Few compounds of Pa have been made, so a missing competing phase is likelier than usual.", "In our tests on oxides of divalent Mn or Ni, the gap in r²SCAN with a U was mostly too narrow, by up to 1.8 eV.", "With spin–orbit coupling a gap in r²SCAN+U is usually too narrow, so it needn't be nearer the real one than the gap without.", "r²SCAN+U can choose the wrong magnetic order, or give one to a crystal that really has none."], "values": {"mean_charges_e": {"Tl": 0.66, "Ni": 1.29, "Pa": 2.87, "O": -1.24}, "mean_basin_volumes_Å3": {"Tl": 22.2, "Ni": 9.6, "Pa": 15.4, "O": 12.6}}, "structure": {"cell": {"a": 5.601, "b": 9.71, "c": 6.75, "beta": 105.88}, "sites": [["Tl", "2a", 0, 0, 0], ["Tl", "4g", 0, 0.3289, 0], ["Ni", "4h", 0, 0.1665, 0.5], ["Pa", "2d", 0, 0.5, 0.5], ["O", "4i", 0.2169, 0, 0.6674], ["O", "8j", 0.2254, 0.3302, 0.6698]], "relaxed_in": "r²SCAN+U (U = 2.4 eV on Ni)", "starting_structure": "a calculated one from the Alexandria database"}, "ground_state": {"method": "r²SCAN+U", "program": "our DFT code", "energy_above_hull_meV_per_atom": 151, "magnetic_order": "antiferromagnetic"}, "run_times": {"this_property": ["Our DFT code, r²SCAN+U single point with Bader charges (24 atoms, 120 k-points, spin-polarised): 82 s on 16 vCPUs (Intel Xeon)."]}}